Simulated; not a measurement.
{"formula": "V7Ge", "space_group": "I4/mmm", "property": "relaxed structure and formation energy", "method": {"name": "r²SCAN", "program": "dft", "known_error": "On magnetic metals in our tests, it missed measured formation enthalpies by 0.08 eV per atom and volumes by 2% on average. Its competing phases and elements may have used one too. Put on one zero, their energies agreed within 0.13 meV per atom in nine of ten, but about one magnetic run in fifty ended in another state."}, "notes": ["A learned potential took the relaxation's first steps, and DFT finished it. No distortion of lower symmetry was looked for, except any that an order of spins or orbitals brings, so the crystal may be unstable against one.", "The hull is built from a list of measured and predicted phases of these elements, in the same method. Most of those were relaxed by a learned potential and then loosely by DFT, which in a few left the potential's cell as it was.", "In our tests the cohesive energies of 22 transition metals missed by 0.4 eV per atom on average, and a compound carries its elements' errors in proportion.", "The states at the Fermi level are averaged over about 0.1 eV.", "A label such as V1 counts that element's sites, in the structure's order.", "The formation energy is relative to bcc V and diamond Ge."], "caution": "Some of these results are doubtful; see the notes after them.", "values": {"formation_energy_eV_per_atom": -0.15, "energy_above_hull_meV_per_atom": 55, "cohesive_energy_eV_per_atom": 4.72, "band_gap_eV": 0.0, "states_at_fermi_level_per_eV_per_atom": 0.89, "unenhanced_sommerfeld_coefficient_mJ_per_K2_per_mol_of_atoms": 2.1, "density_g_per_cm3": 6.6, "volume_Å3_per_atom": 13.5, "magnetic_order": "antiferromagnetic", "kind_of_order_is_decided_in_this_method": true, "net_moment_μB_per_formula_unit": 0.0, "dimensions_of_bonding": 3, "is_polar": false, "nearest_neighbours_Å": {"V–V": 2.55, "V–Ge": 2.64}, "neighbours": {"V1": "10 V (8 at 2.64 and 2 at 3.00 Å) and 4 Ge at 3.00 Å", "V2": "13 V (4 at 2.55, 4 at 2.56 and 5 at 3.00 Å) and 1 Ge at 3.02 Å", "V3": "12 V at 2.55 to 3.14 Å and 2 Ge at 2.64 Å", "Ge": "14 V (8 at 2.64, 4 at 3.00 and 2 at 3.02 Å)"}, "lowest_mixture_of_other_formulas": [{"formula": "V3Ge", "space_group": "Pm-3n", "share_of_atoms": 0.5, "formation_energy_eV_per_atom": -0.384, "structure_is_from": "the Materials Project"}, {"formula": "V", "share_of_atoms": 0.5}], "energy_above_that_mixture_meV_per_atom": 42}, "structure": {"cell": {"a": 4.239, "c": 12.024}, "sites": [["V", "2a", 0, 0, 0], ["V", "4e", 0, 0, 0.2492], ["V", "8g", 0, 0.5, 0.1307], ["Ge", "2b", 0, 0, 0.5]], "relaxed_in": "r²SCAN", "before_relaxation": {"source": "a calculated one from the Alexandria database", "space_group": "I4/mmm", "cell": {"a": 4.241, "c": 12.042}, "sites": [["V", "2a", 0, 0, 0], ["V", "4e", 0, 0, 0.2487], ["V", "8g", 0, 0.5, 0.1302], ["Ge", "2b", 0, 0, 0.5]]}}, "notes_on_the_results": {"notes": ["The crystal lies 55 meV per atom above another structure of this formula, one built by analogy with a form of V₆CrGe, in space group Pm-3. That structure has a formation energy of −0.205 eV per atom and 13.3 Å³ per atom, and is listed with 8 atoms in its primitive cell. On its own mesh of k-points, that structure's gap is zero in r²SCAN.", "The relaxed crystal is itself among the listed phases, one from Alexandria.", "Only some starts reach its moments, and DFT often gives such a metal moments that the real one lacks, so this one's may not be real.", "In its magnetic order, a distortion strains the crystal by up to 0.6% and shifts atoms by up to 0.02 Å, which is averaged out in the structure that is given."]}, "run_times": {"relaxation_and_ground_state": ["The learned potential PET-OMat, first guess at the structure, which DFT may not use (8 atoms): 15 s on 4 vCPUs (AMD EPYC).", "r²SCAN single point, 13 runs: from 6 s (8 atoms, 288 k-points, spin-polarised, light settings) to 39 s (16 atoms, 144 k-points, spin-polarised, light settings) on 4 vCPUs (AMD EPYC), summing to 3.4 min.", "r²SCAN single point, 3 runs (16 atoms, spin-polarised): from 15 s (144 k-points, light settings) to 37 s (480 k-points) on 16 vCPUs (AMD EPYC), summing to 71 s.", "r²SCAN relaxation, 5 runs (spin-polarised): from 11 s (8 atoms, 400 k-points, 5 steps) to 35 s (16 atoms, 200 k-points, 6 steps) on 16 vCPUs (AMD EPYC), summing to 85 s.", "r²SCAN single point (8 atoms, 100 k-points, spin-polarised): 47 s on 4 vCPUs (AMD EPYC).", "r²SCAN single point with band energies (16 atoms, 480 k-points, bands at 282 k-points, spin-polarised): 63 s on 16 vCPUs (AMD EPYC).", "Together these used 76 vCPU-minutes."]}}